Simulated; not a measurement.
{"molecule": "TiCl3(hmds)", "what": "The cross section and rate for the ionisation of (bis(trimethylsilyl)amido)trichlorotitanium by electrons, with its polarisability, in the gas", "formula": "C6H18Cl3NSi2Ti", "ligands": {"hmds": "bis(trimethylsilyl)amido"}, "about": "Each species is calculated as one molecule in vacuum, in its lowest form found. Molecules are chosen to fill series, and some have never been made.", "series": ["The ions of MCl3(hmds), in the gas", "The ions of TiCl3X, in the gas"], "method": {"structure": "The lowest form found of the neutral, a singlet, from starts that the learned potential OrbMol-v2 proposed. It was relaxed in ωB97X-D3(BJ), in PySCF.", "cross_section": "The binary-encounter-Bethe (BEB) model of Kim and Rudd (Phys. Rev. A 50, 3954), a formula with no fitted constant, on the binding and kinetic energies of Hartree–Fock orbitals from PySCF 2.15.1. Those are in def2-TZVP. The level with the largest share (94%) of the orbital that ωB97X-D3(BJ)'s ion lacks is moved to ωB97M-V's vertical ionisation energy, as is any that lies above that, and the others keep Hartree–Fock's energies, which are often too deep. The rates depend strongly on those levels, so they're rougher than the peak. It's the total over all the ions that a collision gives, but leaves out excitation followed by autoionisation. Orbitals of like energies are listed together. Atoms beyond Ne have that basis uncontracted, and SBKJC core potentials, after Huo and Kim (Chem. Phys. Lett. 319, 576). Ionisation from those cores is left out.", "on_G₀W₀'s_levels": "The same sum, on ωB97X-D3(BJ)'s orbitals in that basis, with their binding energies from PySCF's G₀W₀ (density-fitted, by analytic continuation), and with no level moved. Each estimates a band of the photoelectron spectrum, without spin–orbit coupling, though beyond about 20 eV a real band often breaks up into satellites. Levels that DFT puts deeper than 40 eV only keep DFT's energies, and are marked so. A level's make-up is Löwdin's, in the free atoms' orbitals.", "dipole_and_polarisability": "ωB97M-V without its VV10 term, in PySCF, with all electrons in x2c-TZVPPall and diffuse functions. The polarisability is the electronic part alone, from the dipole in small static fields."}, "checks_against_measurements": ["On 1 measured peak cross section of a transition metal's compound, BEB on Hartree–Fock's levels is off by 0.30 Å² (2.0%), but that is too few to judge. BEB on G₀W₀'s levels is off by 9.7%.", "The rates, and the cross sections away from the peak, aren't checked.", "On 23 measured first photoelectron bands of transition metals' compounds (mostly closed shells), G₀W₀ is off by a mean of 0.25 eV (2.6%) and at most 0.7 eV, which passes the limit of 5% that was set beforehand. Their deeper levels aren't checked.", "On 16 measured polarisabilities (of hydrides, halides, three metallocenes and OsO4), ωB97M-V is off by a mean of 0.31 Å³ (3.6%), which passes the limit of 6% that was set beforehand, as do its trends. It had no case like this one, so this counts as unchecked."], "vertical_ionisation_energy_eV": {"ωB97M-V": 9.52, "PBE0-D3(BJ)": 9.13, "r²SCAN-D4": 8.88, "B2GP-PLYP-D3(BJ)": 9.55}, "Hartree–Fock_orbitals_[binding_eV,kinetic_eV,electrons]": [[10.9, 37.1, 2, "moved to the ionisation energy"], [11.9, 31.5, 4], [12.1, 26.6, 4], [12.5, 24.9, 4], [13.1, 24.6, 4], [13.4, 25.4, 2], [13.7, 30.4, 4], [14.1, 32.0, 4], [14.2, 38.2, 2], [14.6, 26.4, 6], [15.0, 25.7, 6], [15.4, 24.8, 4], [15.7, 23.8, 4], [16.1, 23.4, 4], [16.4, 24.3, 2], [17.2, 28.7, 2], [18.7, 25.6, 2], [25.4, 33.0, 8], [26.5, 31.9, 2], [26.6, 28.4, 2], [29.2, 16.9, 6], [30.4, 44.5, 2], [54.1, 66.3, 6], [84.5, 37.7, 2], [305.0, 435.9, 12], [423.2, 601.9, 2]], "BEB_cross_section_Å²": {"10 eV": 0.063, "12 eV": 0.353, "15 eV": 3.04, "20 eV": 11.6, "30 eV": 23.7, "50 eV": 33.7, "70 eV": 35.8, "100 eV": 34.7, "200 eV": 27.4, "500 eV": 15.9, "1000 eV": 9.62}, "its_peak": {"eV": 74, "Å²": 35.8}, "BEB_rate_coefficient_for_Maxwellian_electrons_m³_per_s": {"kT = 2 eV": {"value": 4.8e-16, "with_the_methods'_highest_and_lowest_ionisation_energies": [4.8e-16, 5.6e-16]}, "kT = 3 eV": {"value": 5e-15, "with_the_methods'_highest_and_lowest_ionisation_energies": [5e-15, 5.3e-15]}, "kT = 5 eV": {"value": 3.9e-14, "with_the_methods'_highest_and_lowest_ionisation_energies": [3.9e-14, 4e-14]}, "kT = 10 eV": {"value": 2.3e-13, "with_the_methods'_highest_and_lowest_ionisation_energies": [2.3e-13, 2.3e-13]}}, "on_G₀W₀'s_levels": {"G₀W₀_levels_[binding_eV,kinetic_eV,electrons,make-up]": [[9.9, 38.9, 2, "38% N 2p, 31% C 2p"], [11.0, 32.9, 4, "58% C 2p"], [11.1, 25.7, 2, "87% Cl 3p"], [11.3, 28.6, 2, "63% C 2p"], [11.4, 25.5, 4, "79% Cl 3p"], [12.0, 24.4, 2, "77% Cl 3p"], [12.1, 27.1, 4, "58% Cl 3p"], [12.4, 30.6, 2, "49% Cl 3p"], [12.5, 32.5, 2, "31% C 2p, 20% N 2p"], [12.6, 41.1, 2, "27% N 2p, 24% C 2p"], [12.7, 35.0, 4, "72% Cl 3p"], [13.2, 26.1, 2, "67% Cl 3p"], [13.7, 27.6, 4, "56% C 2p, 37% H 1s"], [14.0, 26.3, 6, "57% C 2p, 36% H 1s"], [14.2, 25.7, 2, "55% C 2p, 33% H 1s"], [14.6, 24.4, 6, "54% C 2p, 30% H 1s"], [15.0, 24.1, 6, "55% C 2p, 29% H 1s"], [15.5, 28.2, 2, "46% C 2p"], [16.8, 26.0, 2, "35% N 2p, 26% C 2p"], [22.3, 33.9, 8, "51% C 2s, 37% H 1s"], [23.0, 34.0, 2, "45% C 2s, 31% H 1s"], [23.2, 28.3, 2, "47% C 2s, 31% H 1s"], [24.1, 16.7, 4, "91% Cl 3s"], [24.4, 20.1, 2, "77% Cl 3s"], [25.2, 40.7, 2, "47% N 2s"], [46.2, 65.1, 6, "98% Ti 3p", "DFT's"], [71.5, 37.0, 2, "97% Ti 3s", "DFT's"], [279.1, 435.5, 12, "99% C 1s", "DFT's"], [392.1, 601.4, 2, "100% N 1s", "DFT's"]], "BEB_cross_section_Å²": {"10 eV": 0.0129, "12 eV": 0.771, "15 eV": 5.43, "20 eV": 15.6, "30 eV": 29.2, "50 eV": 39.6, "70 eV": 41.4, "100 eV": 39.8, "200 eV": 30.9, "500 eV": 17.8, "1000 eV": 10.7}, "its_peak": {"eV": 70, "Å²": 41.4}, "BEB_rate_coefficient_for_Maxwellian_electrons_m³_per_s": {"kT = 2 eV": 7.7e-16, "kT = 3 eV": 7.4e-15, "kT = 5 eV": 5.3e-14, "kT = 10 eV": 2.9e-13}, "agreement": "Its first level, at 9.89 eV, is 4% above ωB97M-V's vertical ionisation energy. Its peak is 16% above that on Hartree–Fock's levels, and its rate at kT = 3 eV is 49% above theirs."}, "in_ωB97M-V": {"dipole_moment_D": 4.09, "mean_polarisability_Å³": 30.5}, "atoms_in_ωB97X-D3(BJ)_Å": "Ti 0.000 0.000 0.000; Cl 1.596 -1.335 -0.725; Cl -0.400 1.401 -1.633; Cl -1.897 -1.036 0.405; C -0.580 3.586 1.086; Si 0.976 2.619 1.428; C 2.331 2.898 0.177; C 1.602 3.227 3.083; N 0.602 0.877 1.461; Si 1.149 -0.167 2.795; C 0.501 -1.910 2.605; C 0.474 0.443 4.428; C 3.013 -0.211 2.755; H -0.363 4.664 1.172; H -1.347 3.339 1.838; H -1.003 3.402 0.090; H 2.036 2.604 -0.839; H 2.614 3.963 0.158; H 3.224 2.316 0.456; H 1.926 4.270 2.925; H 0.813 3.240 3.847; H 2.466 2.673 3.475; H 0.723 -2.401 1.649; H 1.005 -2.495 3.393; H -0.582 -1.966 2.786; H 1.069 1.247 4.881; H -0.563 0.797 4.315; H 0.460 -0.403 5.134; H 3.352 -0.650 1.804; H 3.397 -0.838 3.576; H 3.466 0.786 2.852", "run_times": ["ωB97X-D3(BJ) relaxations of a neutral species, with its vibrations, and its single points in four functionals and with spin–orbit coupling, and its ions at that structure, its Hartree–Fock orbitals and its dipole in small fields, in PySCF (31 atoms): 4,571 s on 16 vCPUs (AMD EPYC).", "ωB97X-D3(BJ) single points of a neutral and its cation, with the neutral's Hartree–Fock orbitals and G0W0 levels, in PySCF (31 atoms): 986 s on 32 vCPUs (AMD EPYC)."]}